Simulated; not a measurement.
{"formula": "SrFeF6", "space_group": "R-3m", "property": "Bader charges", "method": {"name": "r²SCAN+U (U = 2.5 eV on Fe), with Bader's analysis of the density", "program": "our DFT code", "known_error": "In our tests on over 100 crystals, our DFT code's and VASP's mean charges of an element differed by 0.01 e in the median, and by about 0.3 e at most, in perchlorates, where our DFT code's match a calculation with all the electrons."}, "notes": ["A Bader charge is not an oxidation state: in a salt it's usually smaller, and in an alloy it also counts how the atoms share the space.", "Our own script averages the atoms' charges, and gives any maximum of the density on a bond between two like atoms of a non-metal or metalloid to those atoms.", "Electrons between the atoms, as in an electride, count as an atom's unless the density has a maximum there.", "The remaining notes are on the crystal's structure and ground state.", "r²SCAN+U can choose the wrong magnetic order, or give one to a crystal that really has none."], "caution": "The crystal's structure or ground state is in some doubt; see the notes after the results.", "structure": {"cell": {"a": 7.169, "c": 6.764}, "sites": [["Sr", "3a", 0, 0, 0], ["Fe", "3b", 0, 0, 0.5], ["F", "18h", 0.1176, 0.8824, 0.6674]], "relaxed_in": "r²SCAN+U (U = 2.5 eV on Fe)", "starting_structure": "a calculated one, made by putting other elements into a structure from the Materials Project or the Crystallography Open Database and relaxing it with the learned potential PET-OMat"}, "values": {"mean_charges_e": {"Sr": 1.78, "Fe": 2.22, "F": -0.67}, "mean_basin_volumes_Å3": {"Sr": 16.2, "Fe": 6.4, "F": 13.0}}, "ground_state": {"method": "r²SCAN+U", "program": "our DFT code", "energy_above_hull_meV_per_atom": 11, "magnetic_order": "ferromagnetic", "kind_of_order_is_decided_in_this_method": false}, "notes_on_the_results": {"notes": ["The remaining notes are on the crystal's structure and ground state.", "The crystal lies 11 meV per atom above another structure of this formula, one built by analogy in space group P-1.", "The magnetic order is undecided, since the lowest states are too close to rank with confidence.", "The Fe ions lie on a symmetry axis and, by a rough count from the net moment, may have their d level partly filled. Uniform strains that split it led to no clearly lower state, but no run started from a Jahn–Teller distortion that alternates from ion to ion. So r²SCAN+U could have missed a gap that needs such a distortion, or an order of the orbitals or charges.", "The crystal comes out as a metal with its U, which suits insulators: a U favours moments, and an order of charges or orbitals that would open a gap can be missed."]}, "run_times": {"this_property": ["Our DFT code, r²SCAN+U single point with Bader charges (8 atoms, 1,024 k-points, spin-polarised): 18 s on 16 vCPUs (AMD EPYC)."]}}